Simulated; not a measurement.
{"material": "amorphous SiO₂/largely crystalline HfO₂ with an oxide layer of Dy, at 10.9×10¹⁴ cations/cm²", "family": "thinner and thicker dipole layers between amorphous silica and largely crystalline hafnia", "design": {"dopant": "Dy", "codopant": null, "share": 50, "cations": 12}, "added_cations_1e14_per_cm2": {"Dy": 10.88}, "method": "Learned potentials made this structure. NEP89 quenched the two films, and PET-MAD relaxed them, and then, with every mass set to 25 u, melted the middle of the stack at 5000 K, held it at 3200 K for 4.5 ps, cooled it to 1400 K in 9 ps and then to 100 K, and relaxed it. r²SCAN in our DFT code at 500 eV (PAW, Γ point, dipole correction) then relaxed it for up to 12 steps, towards 0.12 eV/Å. Atoms tagged 0 stayed where the potentials put them, and those tagged 2 moved as one body. The undoped stacks' and crystalline oxides' values were calculated beforehand in our DFT code, with the same PAW files. A threshold shift is the vacuum step of a blank, which is the same stack with a layer of HfO₂, less this stack's. The learned potential is poor for open 4f shells, so it melted Y in place of Dy, and only the DFT relaxation tells the two apart. There Dy is trivalent, with its 4f electrons held in the core, so their levels are left out of the gap. The blank's layer has as many cations as this one. What HSE06 adds to the blank is taken from a blank with eight. No cell was tested for whether bonds still join the silica to the hafnia.", "check_against_measurements": "At this dose the method failed its check. With La, Al and Y, mean shifts from the blank were 0.37 V off, where predicting no shift gives 0.29, though the three came out in the measured order. From the stack with no layer, which wasn't the check's zero, they were 0.20 V off. The measured values were interpolated or scaled from other doses, and the other elements and quantities are unchecked at this one. Measured with Dy alone, in other stacks: about −0.25 V from a 1 nm cap, of which an unknown share reached the interface (Van Elshocht et al., Journal of Vacuum Science and Technology B 27, 209, 2009).", "limits": "There is no silicon channel, gate metal or fixed charge, and the layer was put at the interface by hand. The potentials have no explicit long-range electrostatics. PET-MAD's energies favour large dipoles more than r²SCAN's do, so it probably exaggerates differences between layers. The slab's free faces can set its gap. The melt's height is fixed by an assumed volume for each oxide, which the added thickness mostly repeats.", "note": "This is one small glass. Its step scatters from glass to glass by 0.6 to 1.2 V, depending on the layer, so only the mean of many is a prediction. A state's shares are as our DFT code divides it among the atoms, and another division would give other shares.", "caution": "Some of these results are doubtful; see the notes after them.", "zero_of_the_shifts": "The blank only adds HfO₂ to HfO₂, which should shift nothing, yet its vacuum step lies 0.41 ± 0.05 V from that of the stack with no layer, for an unknown cause. So the zero of these shifts is unsure by about that much, and those from the blank were mostly more negative than the measured ones.", "threshold_shift_of_all_cells_V": {"mean": -0.648, "standard_error": 0.07, "cells": 127, "mean_from_the_stack_with_no_layer": -0.243}, "r2SCAN": {"vacuum_step_hafnia_less_silica_eV": -0.323, "slab_gap_eV": 3.901, "highest_filled_state_shares": {"Si": 0.0, "O": 0.95, "Hf": 0.04, "Dy": 0.01}, "lowest_empty_state_shares": {"Si": 0.07, "O": 0.51, "Hf": 0.03, "Dy": 0.39}, "threshold_shift_V": -1.474, "largest_force_left_eV_per_angstrom": 0.18, "dopants": {"Dy": {"effective_coordination_number": 5.44, "oxygen_bond_angstrom": 2.265, "share_of_its_oxygens_on_Si": 0.49, "share_of_its_oxygens_on_Hf": 0.53}}, "Si_O_Si_bridges": 38, "oxygens_on_one_Si": 20, "O_O_bonds": 0}, "structure_from_the_learned_potentials": {"cell_angstrom": [10.5, 10.5, 31.0], "elements": "Si O Si O O O O Si Si Si O Si Si O O O O O Si O O O Si Si O O Si O O Si Si O Si O O O O O Si O O Si O O O O O Si Si O O O O Si Si O O O O O O Si Si O O O O Si O Si O O O Hf Hf O Hf Hf O Hf Hf O O O O O O O O O Hf Hf Hf O O O O O O O Hf Hf Hf Hf O O O O Hf O O O Hf O O Hf O O O O O Hf O O O O O Hf O O O O Hf O Hf Hf Hf Hf O O O O O Hf Dy O Dy O Dy O O O Dy O O O O O Dy O O O O Dy O Dy Dy O Dy Dy O O Dy Dy", "tags": "111110010000110110011101010101100001001110000101001011000001110010111011222111211211211111222111121211121212111112122212112122121112111112111221111111111111111111111111111111", "positions_angstrom": [[6.338, 6.614, 9.826], [1.005, 9.507, 11.734], [3.243, 3.244, 13.307], [1.758, 0.753, 16.353], [7.218, 0.83, 9.672], [4.228, 0.771, 6.148], [3.615, 0.023, 8.502], [1.735, 4.047, 10.85], [8.544, 1.323, 6.264], [1.654, 8.799, 6.768], [7.317, 7.693, 6.245], [6.32, 3.353, 6.3], [7.0, 5.194, 12.583], [5.538, 2.445, 10.397], [10.498, 6.438, 8.689], [4.559, 7.39, 12.293], [7.91, 3.498, 9.629], [3.289, 8.769, 6.599], [4.272, 9.977, 7.117], [3.155, 7.471, 10.037], [1.435, 5.073, 16.26], [6.624, 5.747, 14.019], [1.027, 1.058, 5.979], [6.762, 2.407, 9.31], [3.034, 5.487, 8.165], [4.053, 9.789, 11.18], [7.544, 6.204, 6.887], [7.185, 6.166, 11.148], [8.376, 9.32, 8.128], [3.015, 0.982, 15.331], [5.826, 2.642, 11.989], [3.107, 3.1, 7.274], [0.102, 6.146, 7.109], [7.594, 2.522, 5.715], [7.888, 10.376, 5.848], [10.369, 1.44, 12.243], [9.104, 5.886, 6.58], [1.35, 9.315, 8.31], [9.336, 8.126, 13.112], [9.644, 10.24, 10.138], [0.559, 4.954, 11.461], [2.081, 4.222, 7.809], [1.308, 1.248, 7.584], [0.946, 4.78, 6.802], [2.177, 1.953, 5.201], [3.037, 4.983, 10.795], [8.712, 1.345, 7.908], [4.421, 8.282, 10.998], [7.343, 9.203, 6.848], [6.665, 4.953, 6.307], [4.414, 2.22, 12.761], [1.139, 9.95, 5.721], [2.763, 10.374, 14.164], [3.574, 5.911, 9.622], [8.544, 0.18, 9.032], [5.803, 9.532, 7.24], [6.145, 2.661, 7.778], [0.892, 7.412, 6.459], [7.179, 6.339, 8.466], [5.761, 4.256, 12.158], [1.411, 3.709, 9.264], [10.164, 10.462, 11.713], [2.012, 0.276, 8.696], [4.918, 3.121, 5.463], [3.276, 4.798, 13.61], [10.025, 1.533, 5.619], [1.735, 0.886, 10.096], [7.675, 8.405, 15.662], [5.127, 5.611, 9.592], [3.613, 2.255, 5.974], [5.749, 8.098, 10.01], [6.147, 8.972, 15.718], [1.974, 9.556, 23.95], [8.98, 7.885, 25.081], [0.241, 5.448, 23.472], [0.065, 5.896, 21.527], [8.955, 2.555, 22.874], [5.556, 1.906, 18.932], [8.989, 4.459, 23.978], [3.847, 4.458, 19.938], [5.467, 7.239, 20.829], [7.231, 6.64, 25.208], [5.791, 5.618, 19.466], [7.262, 1.231, 22.757], [5.478, 1.493, 24.655], [9.236, 2.086, 15.892], [8.666, 8.339, 19.36], [9.155, 9.719, 12.745], [10.367, 4.028, 14.392], [5.472, 3.148, 20.638], [3.721, 0.157, 24.488], [7.222, 0.157, 24.499], [5.477, 7.893, 25.074], [3.819, 0.981, 22.599], [3.716, 8.495, 21.052], [0.145, 7.736, 14.004], [2.003, 0.802, 20.621], [3.732, 9.079, 25.791], [8.717, 0.506, 20.086], [8.981, 1.489, 24.671], [0.06, 10.476, 20.625], [0.117, 4.339, 19.941], [4.976, 9.604, 17.248], [3.741, 5.452, 23.471], [3.409, 8.529, 17.0], [1.98, 1.493, 24.653], [7.171, 5.984, 21.53], [1.969, 6.986, 23.274], [2.664, 6.523, 17.062], [3.738, 3.491, 22.515], [0.358, 0.154, 18.65], [5.652, 8.52, 19.128], [1.997, 2.608, 22.899], [5.491, 4.466, 23.968], [0.349, 3.081, 18.298], [0.22, 0.155, 24.498], [5.471, 6.985, 23.268], [3.73, 6.638, 25.211], [9.028, 3.208, 20.706], [0.226, 9.075, 25.799], [3.97, 0.367, 18.801], [7.188, 9.727, 19.881], [7.22, 9.078, 25.799], [3.898, 5.906, 21.484], [1.99, 4.463, 23.969], [0.231, 6.634, 25.217], [7.226, 3.644, 22.388], [7.246, 5.449, 23.47], [0.273, 3.491, 22.533], [6.732, 0.367, 18.076], [6.92, 3.336, 18.453], [5.479, 9.558, 23.939], [7.326, 4.244, 20.31], [0.183, 8.552, 21.076], [10.298, 3.8, 16.398], [8.909, 7.237, 21.074], [5.544, 2.554, 22.9], [1.976, 7.888, 25.079], [3.923, 3.03, 18.478], [7.087, 8.438, 21.416], [0.077, 0.963, 22.55], [8.983, 6.982, 23.273], [8.974, 9.552, 23.953], [3.828, 10.426, 20.813], [2.045, 1.561, 18.39], [9.582, 7.357, 11.655], [6.54, 5.356, 17.249], [8.866, 9.357, 16.289], [1.176, 5.692, 14.027], [8.072, 7.945, 14.13], [0.691, 6.045, 19.092], [5.742, 0.584, 20.585], [1.904, 7.079, 20.78], [4.597, 5.86, 16.445], [2.774, 2.461, 14.646], [3.22, 6.126, 19.011], [0.945, 7.726, 17.061], [4.381, 0.775, 16.174], [2.668, 0.571, 12.003], [7.076, 1.992, 12.707], [7.603, 7.15, 16.701], [8.909, 4.975, 16.966], [2.587, 7.147, 14.941], [1.431, 8.972, 15.442], [2.176, 2.958, 12.024], [9.022, 0.666, 17.514], [4.609, 6.559, 14.273], [2.01, 3.822, 20.501], [0.71, 7.928, 10.248], [9.107, 5.076, 10.439], [8.727, 5.643, 19.648], [8.436, 4.46, 12.463], [9.005, 2.509, 13.574], [9.59, 6.993, 17.807]]}, "structure_after_r2SCAN": {"cell_angstrom": [10.5, 10.5, 31.0], "elements": "Si O Si O O O O Si Si Si O Si Si O O O O O Si O O O Si Si O O Si O O Si Si O Si O O O O O Si O O Si O O O O O Si Si O O O O Si Si O O O O O O Si Si O O O O Si O Si O O O Hf Hf O Hf Hf O Hf Hf O O O O O O O O O Hf Hf Hf O O O O O O O Hf Hf Hf Hf O O O O Hf O O O Hf O O Hf O O O O O Hf O O O O O Hf O O O O Hf O Hf Hf Hf Hf O O O O O Hf Dy O Dy O Dy O O O Dy O O O O O Dy O O O O Dy O Dy Dy O Dy Dy O O Dy Dy", "tags": "111110010000110110011101010101100001001110000101001011000001110010111011222111211211211111222111121211121212111112122212112122121112111112111221111111111111111111111111111111", "positions_angstrom": [[6.257, 6.674, 9.793], [0.995, 9.414, 11.786], [3.134, 3.306, 13.219], [1.544, 0.713, 16.097], [7.232, 0.838, 9.69], [4.228, 0.771, 6.148], [3.615, 0.023, 8.502], [1.606, 4.102, 10.779], [8.544, 1.323, 6.264], [1.654, 8.799, 6.768], [7.317, 7.693, 6.245], [6.32, 3.353, 6.3], [6.764, 5.222, 12.58], [5.399, 2.415, 10.28], [10.498, 6.438, 8.689], [4.507, 7.418, 12.059], [7.826, 3.501, 9.681], [3.289, 8.769, 6.599], [4.272, 9.977, 7.117], [3.141, 7.656, 9.851], [1.08, 5.092, 15.913], [6.233, 5.632, 14.045], [1.027, 1.058, 5.979], [6.713, 2.394, 9.312], [3.034, 5.487, 8.165], [4.057, 9.908, 11.133], [7.544, 6.204, 6.887], [7.017, 6.243, 11.174], [8.376, 9.32, 8.128], [2.878, 0.968, 15.206], [5.672, 2.65, 11.866], [3.107, 3.1, 7.274], [0.102, 6.146, 7.109], [7.594, 2.522, 5.715], [7.888, 10.376, 5.848], [10.457, 1.353, 12.201], [9.104, 5.886, 6.58], [1.35, 9.315, 8.31], [9.068, 8.085, 12.894], [9.677, 10.19, 10.091], [0.315, 4.805, 11.408], [2.081, 4.222, 7.809], [1.308, 1.248, 7.584], [0.946, 4.78, 6.802], [2.177, 1.953, 5.201], [2.686, 5.317, 10.771], [8.712, 1.345, 7.908], [4.397, 8.415, 10.839], [7.343, 9.203, 6.848], [6.665, 4.953, 6.307], [4.311, 2.252, 12.706], [1.139, 9.95, 5.721], [2.735, 10.31, 14.066], [3.48, 6.051, 9.598], [8.544, 0.18, 9.032], [5.803, 9.532, 7.24], [6.145, 2.661, 7.778], [0.892, 7.412, 6.459], [7.179, 6.339, 8.466], [5.613, 4.266, 12.0], [1.411, 3.678, 9.219], [10.185, 10.394, 11.676], [2.012, 0.276, 8.696], [4.918, 3.121, 5.463], [3.114, 4.854, 13.505], [10.025, 1.533, 5.619], [1.656, 0.804, 10.1], [7.261, 8.387, 15.236], [5.024, 5.685, 9.615], [3.613, 2.255, 5.974], [5.736, 8.194, 9.868], [5.65, 8.767, 15.202], [1.439, 9.08, 23.39], [8.445, 7.408, 24.52], [-0.294, 4.972, 22.912], [-0.458, 5.544, 21.014], [8.41, 2.087, 22.254], [4.992, 1.733, 18.214], [8.454, 3.982, 23.418], [3.381, 4.296, 19.207], [4.93, 6.918, 20.358], [6.696, 6.163, 24.648], [5.28, 5.429, 18.909], [6.748, 0.752, 22.21], [4.943, 1.016, 24.094], [8.868, 2.07, 15.461], [8.224, 8.221, 18.964], [9.06, 9.708, 12.622], [10.348, 3.805, 14.05], [4.894, 2.969, 19.9], [3.186, -0.319, 23.927], [6.687, -0.32, 23.939], [4.942, 7.417, 24.514], [3.308, 0.534, 22.085], [3.22, 8.176, 20.629], [-0.274, 7.597, 13.908], [1.5, 0.52, 20.242], [3.198, 8.603, 25.23], [8.251, 0.313, 19.899], [8.446, 1.012, 24.11], [-0.421, 10.096, 20.125], [-0.395, 4.065, 19.494], [4.664, 9.384, 16.927], [3.206, 4.975, 22.91], [3.023, 8.543, 16.48], [1.444, 1.016, 24.092], [6.649, 5.612, 21.008], [1.434, 6.51, 22.714], [2.279, 6.529, 16.667], [3.193, 3.0, 21.964], [-0.184, 0.016, 18.198], [5.126, 8.415, 18.74], [1.464, 2.098, 22.333], [4.956, 3.989, 23.407], [-0.29, 2.815, 17.818], [-0.315, -0.322, 23.937], [4.936, 6.509, 22.708], [3.195, 6.161, 24.651], [8.459, 2.969, 20.093], [-0.309, 8.598, 25.239], [3.432, 0.182, 18.343], [6.716, 9.586, 19.588], [6.685, 8.601, 25.239], [3.371, 5.489, 20.948], [1.455, 3.986, 23.409], [-0.304, 6.158, 24.657], [6.66, 3.177, 21.771], [6.71, 4.973, 22.91], [-0.227, 3.063, 21.821], [6.35, 0.14, 17.728], [6.441, 3.123, 17.766], [4.944, 9.081, 23.378], [6.77, 3.984, 19.687], [-0.296, 8.19, 20.636], [9.994, 3.748, 15.998], [8.372, 6.915, 20.566], [4.998, 2.072, 22.331], [1.442, 7.412, 24.519], [3.381, 2.887, 17.748], [6.567, 8.098, 20.947], [-0.433, 0.551, 22.038], [8.448, 6.505, 22.712], [8.439, 9.076, 23.393], [3.364, 10.098, 20.272], [1.518, 1.496, 18.153], [9.449, 7.377, 11.431], [6.255, 5.229, 16.487], [8.325, 9.474, 15.801], [0.914, 5.633, 13.699], [7.65, 7.9, 13.69], [0.198, 5.764, 18.619], [5.201, 0.45, 20.132], [1.403, 6.773, 20.365], [4.233, 5.956, 16.136], [2.636, 2.426, 14.485], [2.754, 6.117, 18.584], [0.607, 7.762, 16.788], [4.278, 0.819, 16.052], [2.617, 0.634, 12.005], [6.925, 1.967, 12.519], [7.231, 7.169, 16.318], [8.571, 4.972, 16.32], [2.227, 7.188, 14.542], [1.108, 9.006, 15.138], [2.171, 3.014, 11.858], [8.522, 0.731, 17.13], [4.346, 6.94, 14.142], [1.559, 3.476, 19.725], [0.674, 8.005, 10.134], [8.924, 5.185, 10.436], [8.196, 5.446, 19.078], [8.239, 4.571, 12.502], [8.878, 2.429, 13.28], [9.224, 6.889, 17.378]]}, "notes_on_the_results": {"known_limit": "Where our DFT code holds a lanthanide's 4f shell in the core, it uses pslibrary's PAW files with an added f projector. That projector was set by agreement with VASP, so a repeat in VASP isn't wholly independent. "}, "run_times": ["melt and quench of 2 cells with the learned potential PET-MAD, 64 runs (174 atoms): 2,479 to 5,408 s each on 4 vCPUs (AMD EPYC, Intel Xeon).", "r²SCAN relaxation in our DFT code, 127 runs (174 atoms): 151 to 1,354 s each on 16 vCPUs (AMD EPYC, Intel Xeon).", "HSE06 single point in our DFT code, 4 runs (174 atoms): 646 to 1,273 s each on 16 vCPUs (AMD EPYC, Intel Xeon)."]}